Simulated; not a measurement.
{"series": "on bare MgO(100): HfL₄ dissociates at its bond to L", "what_changes": "the ligand L", "about": "These values are gathered from the members' own records, and the series may have further members that aren't given here. A pair of members is compared in the methods that have both. The methods disagree on it if two put it in opposite orders, each by more than any stated margin, and it's otherwise too close to tell if one is within that margin. Signs are counted likewise. A percentage is null where the mean size is within the margin. Agreement between methods doesn't show that they're right.", "quantities": [{"quantity": "the adsorption energy, in eV", "methods_and_checks": ["Plane-wave PAW DFT on slabs in the DFT code, with no zero-point terms. A learned potential proposed the structures, r²SCAN+rVV10 converged them, and any other method is a single point on those. This sort of step missed our check against measurements. Against 2 measured activation energies of water's and methanol's sticking on Si(001), with zero-point terms added, r²SCAN+rVV10 was off by 0.45 eV on average (123% of their mean size), and too low in each. On the same structures the error was 0.27 eV (74%) in HSE06-D3(BJ), 0.33 eV (92%) in rev-vdW-DF2, 0.15 eV (40%) in RPBE. An apparent activation energy of sticking is only a rough measure of the saddle's energy from the gas. No precursor was checked. RPBE has no dispersion term, so can put a state that dispersion binds, as it does a large adsorbed molecule, far too high. The methods' agreement is therefore also counted without it."], "members": [{"member": "Cl", "note": "Its own record lists a doubt. In its adsorbed state a bond of the surface's own has already changed.", "r²SCAN+rVV10": -2.46, "HSE06-D3(BJ)": -2.95, "rev-vdW-DF2": -2.04, "RPBE": -0.81, "ωB97M-V": -2.57}, {"member": "NMe₂", "r²SCAN+rVV10": -1.88, "HSE06-D3(BJ)": -2.35, "rev-vdW-DF2": -1.41, "RPBE": 0.97, "ωB97M-V": -2.02}], "agreement": {"margin": 0.03, "all methods but RPBE": {"on_each_member's_sign": {"agree": 2, "disagree": 0}, "on_each_pair's_order": {"agree": 1, "disagree": 0}}, "all methods": {"on_each_member's_sign": {"agree": 1, "disagree": 1}, "on_each_pair's_order": {"agree": 1, "disagree": 0}}, "HSE06-D3(BJ) against r²SCAN+rVV10": {"on_each_member's_sign": {"agree": 2, "disagree": 0}, "on_each_pair's_order": {"agree": 1, "disagree": 0}, "mean_difference": -0.48, "mean_absolute_difference_as_percent_of_the_mean_size": 22.1, "mean_absolute_difference_in_changes_between_members_as_percent_of_their_mean_size": 3.4}, "rev-vdW-DF2 against r²SCAN+rVV10": {"on_each_member's_sign": {"agree": 2, "disagree": 0}, "on_each_pair's_order": {"agree": 1, "disagree": 0}, "mean_difference": 0.445, "mean_absolute_difference_as_percent_of_the_mean_size": 20.5, "mean_absolute_difference_in_changes_between_members_as_percent_of_their_mean_size": 8.6}, "ωB97M-V against r²SCAN+rVV10": {"on_each_member's_sign": {"agree": 2, "disagree": 0}, "on_each_pair's_order": {"agree": 1, "disagree": 0}, "mean_difference": -0.125, "mean_absolute_difference_as_percent_of_the_mean_size": 5.8, "mean_absolute_difference_in_changes_between_members_as_percent_of_their_mean_size": 5.2}, "RPBE against r²SCAN+rVV10": {"on_each_member's_sign": {"agree": 1, "disagree": 1}, "on_each_pair's_order": {"agree": 1, "disagree": 0}, "mean_difference": 2.25, "mean_absolute_difference_as_percent_of_the_mean_size": 103.7, "mean_absolute_difference_in_changes_between_members_as_percent_of_their_mean_size": 206.9}}}]}